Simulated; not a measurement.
{"formula": "RbK2CuF6", "space_group": "P2_1/c", "property": "relaxed structure and formation energy", "method": {"name": "r²SCAN", "program": "dft", "known_error": "On oxides and halides in our tests, it missed measured formation enthalpies by 0.07 eV per atom and volumes by 1% on average. Its competing phases and elements may have used any of our builds. Put on one zero, their energies agreed within 0.13 meV per atom in nine of ten, but about one magnetic run in fifty ended in another state."}, "notes": ["The hull is built from a list of measured and predicted phases of these elements, in the same method. Most of those were relaxed by a learned potential and then loosely by DFT, which in a few left the potential's cell as it was.", "In our tests the cohesive energies of 22 transition metals missed by 0.4 eV per atom on average, and a compound carries its elements' errors in proportion.", "A label such as F1 counts that element's sites, in the structure's order.", "The formation energy is relative to bcc Rb, bcc K, fcc Cu and F₂ molecules.", "Our list of phases has no other structure of this formula, so none was compared.", "Its gap is called direct or indirect in the zone of the magnetic cell, which is twice as large as the crystal's primitive cell and folds its bands.", "r²SCAN can choose the wrong magnetic order, or give one to a crystal that really has none."], "caution": "Some of these results are doubtful; see the notes after them.", "structure": {"cell": {"a": 6.079, "b": 6.411, "c": 10.544, "beta": 124.85}, "sites": [["Rb", "2a", 0, 0, 0], ["K", "4e", 0.2275, 0.0546, 0.7456], ["Cu", "2d", 0.5, 0, 0.5], ["F", "4e", 0.2046, 0.1621, 0.4577], ["F", "4e", 0.2771, 0.7423, 0.9259], ["F", "4e", 0.4074, 0.0581, 0.2988]], "relaxed_in": "r²SCAN", "before_relaxation": {"source": "a calculated one from the Alexandria database", "space_group": "P2_1/c", "cell": {"a": 6.194, "b": 6.49, "c": 10.782, "beta": 125.03}, "sites": [["Rb", "2a", 0, 0, 0], ["K", "4e", 0.2292, 0.0519, 0.7455], ["Cu", "2d", 0.5, 0, 0.5], ["F", "4e", 0.2037, 0.164, 0.4568], ["F", "4e", 0.2754, 0.7451, 0.9268], ["F", "4e", 0.4058, 0.0571, 0.298]]}}, "values": {"formation_energy_eV_per_atom": -2.547, "energy_above_hull_meV_per_atom": 27, "cohesive_energy_eV_per_atom": 3.71, "band_gap_eV": 2.3, "gap_is_direct": true, "least_direct_gap_eV": 2.3, "density_g_per_cm3": 3.36, "volume_Å3_per_atom": 16.86, "magnetic_order": "antiferromagnetic", "kind_of_order_is_decided_in_this_method": false, "net_moment_μB_per_formula_unit": 0.0, "dimensions_of_bonding": 3, "is_polar": false, "nearest_neighbours_Å": {"Cu–F": 1.89, "K–F": 2.62, "Rb–F": 2.66}, "neighbours": {"Rb": "6 F (2 at 2.66, 2 at 2.70 and 2 at 2.77 Å) [RbF₆ octahedron, angles 83 to 97°]", "K": "8 F at 2.62 to 3.29 Å [1 more F at 3.68 Å]", "Cu": "6 F (4 at 1.89 and 2 at 1.91 Å) [CuF₆ octahedron]", "F1": "1 Cu at 1.89 Å, 3 K (1 at 2.64, 1 at 2.95 and 1 at 3.04 Å) and 1 Rb at 2.66 Å", "F2": "1 Cu at 1.91 Å, 3 K (1 at 2.66, 1 at 2.79 and 1 at 3.29 Å) and 1 Rb at 2.77 Å", "F3": "1 Cu at 1.89 Å, 2 K at 2.62 and 2.64 Å and 1 Rb at 2.70 Å"}, "shortest_distances_of_other_pairs_Å": {"Rb–K": 3.56, "K–Cu": 3.61}, "lowest_mixture_of_other_formulas": [{"formula": "K3CuF6", "space_group": "P2_1/c", "share_of_atoms": 0.5, "formation_energy_eV_per_atom": -2.57, "structure_is_from": "Alexandria"}, {"formula": "Rb2KCuF6", "space_group": "Fm-3m", "share_of_atoms": 0.5, "formation_energy_eV_per_atom": -2.579, "structure_is_from": "the Materials Project"}], "energy_above_that_mixture_meV_per_atom": 27}, "notes_on_the_results": {"notes": ["DFT reaches this structure both by itself and after a learned potential has taken the relaxation's first steps. No distortion of lower symmetry was looked for, except any that an order of spins or orbitals brings, so the crystal may be unstable against one.", "The lowest orders that were compared lie within 1 meV per magnetic atom of each other, so in this method the crystal would order only below about 10 K, if at all, unless other pairs of spins couple more strongly.", "The magnetic order is undecided, since the lowest states are too close to rank with confidence.", "The gap depends on the order: in r²SCAN and on the same k-points, another state, with a net moment of 2.0 μB per formula unit, has a gap that is 0.13 eV narrower.", "Without a U, the gap in r²SCAN of a compound with moments on an open d shell can be several times too narrow."]}, "run_times": {"relaxation_and_ground_state": ["The learned potential PET-MAD, first guess at the structure, which DFT may not use (20 atoms): 16 s on 4 vCPUs (AMD EPYC).", "r²SCAN single point, 7 runs (20 atoms): from 7 s (24 k-points, light settings) to 43 s (36 k-points, spin-polarised) on 4 vCPUs, summing to 2.2 min.", "r²SCAN single point, 10 runs (spin-polarised): from 4 s (20 atoms, 24 k-points, light settings) to 26 s (20 atoms, 108 k-points) on 16 vCPUs, summing to 2.5 min.", "r²SCAN relaxation, 2 runs (20 atoms, spin-polarised): 12 s (60 k-points, 7 steps) and 12 s (24 k-points, 4 steps) on 16 vCPUs.", "r²SCAN single point with band energies, 2 runs (40 atoms, 54 k-points, spin-polarised): 76 s (bands at 36 k-points) and 94 s (bands at 48 k-points) on 16 vCPUs (Intel Xeon).", "Together these used 1.7 vCPU-hours."]}}